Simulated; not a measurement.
{"reaction": "MoF3Cl2 → MoF2Cl2 + F", "what": "Loss of F from dichlorotrifluoromolybdenum as a radical, in the gas", "about": "Each species is calculated as one uncharged molecule in vacuum, in its lowest form found, whatever its form in a real solid, liquid or vapour. Molecules are chosen to fill series, and some have never been made.", "series": ["Loss of X from MoCl2X3 as a radical, in the gas", "Loss of F from MoFₙCl₅₋ₙ as a radical, in the gas"], "method": {"program": "The DFT code, in Gaussian basis sets, with all electrons and scalar relativity (X2C).", "structures": "Shapes, conformers and spins were searched with the learned potential OrbMol-v2. The lowest few of each spin were then relaxed in PBE0-D3(BJ), which also gave the harmonic vibrations. That used x2c-TZVPPall on C and H, and the energies' basis on other atoms.", "energies": "Single points on those structures, each with a search for lower electronic states, in x2c-TZVPPall (quadruple zeta from K on) with added diffuse functions, and with no counterpoise correction. Open shells are unrestricted, and so is a singlet where that lowers it. Each species has the spin that is lowest in ωB97M-V, which is the main method. ωB97M(2) is a double hybrid. Its second-order term can fail badly for a partly filled d shell, above all in the first row.", "CCSD(T)": "On restricted Hartree–Fock orbitals, in x2c-TZVPPall, plus MP2's change on going to x2c-QZVPPall with added diffuse functions. Hf to Hg instead have cc-pwCVTZ-PP and cc-pwCVQZ-PP, with core potentials. The valence is correlated, with any shells just under it, and the rest is frozen. It isn't extrapolated to a complete basis.", "thermal_terms": "An ideal gas at 1 bar, of rigid rotors with PBE0-D3(BJ)'s unscaled harmonic vibrations. The entropy of modes under about 100 cm⁻¹ is damped by Grimme's formula. Only one conformer counts, so entropies and free energies of floppy molecules are rough. All the methods share these terms, and the spin–orbit shift.", "charges_and_bond_orders": "Intrinsic charges and spin populations come from the DFT code's own form of intrinsic atomic orbitals, and bond orders are Wiberg–Mayer indices in similar orbitals.", "spin_orbit_coupling": "Its shift is that of self-consistent two-component PBE0, in a triple-zeta basis with spin–orbit core potentials on heavy atoms. A light degenerate radical has its first-order lowering instead, and a free F, Cl or Br atom has its hydride's shift plus that lowering (an atom's from the DFT code's built-in PBE atom)."}, "check_against_measurements": "On 30 measured transition metals' bond enthalpies (nearly all to F, Cl or methyl, and none of them to Zr or Hf), ωB97M-V is off by a mean of 18 kJ/mol (4.8%), and passes the marks that were set beforehand. Its changes between like molecules are 23% off, and 47 of the 49 clear ones have the right sign. The other methods' mean errors are PBE0-D3(BJ) 3.7%, r²SCAN-D4 6.2%, ωB97M(2) 5.3%, CCSD(T) 3.8% on 25. CCSD(T)'s leaves out 1 case with a free Cu atom or opposed spins, withheld by a rule made after this check showed that such values can be far off.", "check_of_the_search": "Of 139 random reactions that were searched again, with 2.5 times the effort and other random starts, 0 of 263 species and 2 of 32 saddles came out over 4 kJ/mol lower. The largest fall in a barrier was 41 kJ/mol (13%). The reaction enthalpies moved by a mean of 0.1 kJ/mol (0.04%). That leaves out 1 whose repeat hadn't ended.", "products_less_reactants": {"enthalpy_at_298_K_kJ_per_mol": {"ωB97M-V": 351.0, "PBE0-D3(BJ)": 350.2, "r²SCAN-D4": 389.0, "ωB97M(2)": 364.1, "CCSD(T)": 352.9}, "agreement": "The 5 values agree on its sign. They span 39 kJ/mol, or 11% of ωB97M-V's.", "its_parts_kJ_per_mol": {"ωB97M-V electronic energy": 356.5, "spin–orbit shift": -1.5, "PBE0-D3(BJ) zero-point energy": -8.4, "heating to 298 K": 4.5}, "PBE0-D3(BJ)_entropy_at_298_K_J_per_mol_K": 146, "ωB97M-V_Gibbs_energy_at_1_bar_kJ_per_mol": {"298 K": 308, "500 K": 279, "700 K": 250}, "D3(BJ)_dispersion's_part_of_PBE0's_value_kJ_per_mol": 3.3}, "the_broken_bond_in_PBE0-D3(BJ)": {"ligand": "F", "distances_Å": {"Mo–F": 1.871}, "bond_order": 0.72, "relaxed_force_constant_N_per_m": 403, "ligand's_intrinsic_charge_e": -0.48, "ligand's_Bader_charge_e": -0.61, "electronic_energy_to_part_the_unrelaxed_fragments_kJ_per_mol": 407, "their_relaxation_afterwards_kJ_per_mol": {"the rest": -51, "the ligand": 0}}, "ceilings_on_the_rate": {"method": "A rough ceiling, as no path was searched: the equilibrium constant, times the rate at which the two products would rejoin if every collision of hard spheres 5 Å across did so, and at most kT/h. A barrier to rejoining, a change of spin or the need to line up makes the real rate lower, perhaps by powers of ten. It's the forward rate alone, in the high-pressure limit, so a small molecule at a reactor's pressure can be far slower, and a surface far faster. The rates aren't checked against measurements, and an error of 10 kJ/mol changes one 8-fold at 300 °C. The methods share their entropies, whose error can be tenfold too, and isn't in the spread.", "200 °C": {"log10_of_the_rate_per_s": {"ωB97M-V": -21.2, "PBE0-D3(BJ)": -21.1, "r²SCAN-D4": -25.4, "ωB97M(2)": -22.7, "CCSD(T)": -21.4}, "spread_across_methods_in_powers_of_ten": 4.3, "in_ωB97M-V": {"set_by": "the products' parting", "ΔH_kJ_per_mol": 352, "log10_of_the_prefactor_of_exp(−ΔH/RT)_per_s": 17.6}}, "300 °C": {"log10_of_the_rate_per_s": {"ωB97M-V": -14.5, "PBE0-D3(BJ)": -14.4, "r²SCAN-D4": -18.0, "ωB97M(2)": -15.7, "CCSD(T)": -14.7}, "spread_across_methods_in_powers_of_ten": 3.5, "in_ωB97M-V": {"set_by": "the products' parting", "ΔH_kJ_per_mol": 352, "log10_of_the_prefactor_of_exp(−ΔH/RT)_per_s": 17.5}}, "400 °C": {"log10_of_the_rate_per_s": {"ωB97M-V": -9.8, "PBE0-D3(BJ)": -9.8, "r²SCAN-D4": -12.8, "ωB97M(2)": -10.8, "CCSD(T)": -10.0}, "spread_across_methods_in_powers_of_ten": 3.0, "in_ωB97M-V": {"set_by": "the products' parting", "ΔH_kJ_per_mol": 352, "log10_of_the_prefactor_of_exp(−ΔH/RT)_per_s": 17.5}}}, "species": [{"species": "MoF3Cl2", "name": "dichlorotrifluoromolybdenum", "formula": "Cl2F3Mo", "spin": "doublet", "⟨S²⟩_in_ωB97M-V": 0.754, "starts_relaxed": {"by the learned potential": 16, "by DFT, until clearly higher": 7}, "in_PBE0-D3(BJ)": {"bonds_to_the_centre": [{"ligand": "F", "count": 2, "distances_Å": {"Mo–F": 1.799}, "bond_order": 0.88, "relaxed_force_constant_N_per_m": 477, "ligand's_intrinsic_charge_e": -0.38}, {"ligand": "F", "count": 1, "distances_Å": {"Mo–F": 1.871}, "bond_order": 0.72, "relaxed_force_constant_N_per_m": 403, "ligand's_intrinsic_charge_e": -0.48}, {"ligand": "Cl", "count": 1, "distances_Å": {"Mo–Cl": 2.214}, "bond_order": 1.08, "relaxed_force_constant_N_per_m": 294, "ligand's_intrinsic_charge_e": -0.21}, {"ligand": "Cl", "count": 1, "distances_Å": {"Mo–Cl": 2.281}, "bond_order": 0.91, "relaxed_force_constant_N_per_m": 243, "ligand's_intrinsic_charge_e": -0.34}], "angles_degrees": {"Cl–Mo–Cl": [93], "Cl–Mo–F": [90, 91, 114, 177], "F–Mo–F": [88, 132]}, "centre's_charge_e": {"intrinsic": 1.79, "Bader": 2.59}, "centre's_intrinsic_spin_population": 0.83, "dipole_moment_D": 0.4, "highest_filled_level_eV": -7.98, "orbital_gap_eV": 3.08, "zero_point_energy_kJ_per_mol": 25.5, "entropy_at_298_K_J_per_mol_K": 383, "strongest_harmonic_infrared_bands_[cm⁻¹,km/mol]": [[392, 77], [454, 53], [650, 195], [724, 117], [736, 224]], "atoms_Å": "Mo 0.000 0.000 0.000; F -1.296 -0.164 -1.237; F -1.025 -1.086 1.127; F 0.222 1.127 1.385; Cl 1.553 -1.573 -0.127; Cl 1.160 1.413 -1.365"}}, {"species": "MoF2Cl2", "name": "dichlorodifluoromolybdenum", "formula": "Cl2F2Mo", "spin": "triplet", "⟨S²⟩_in_ωB97M-V": 2.008, "spins_tried": ["singlet", "triplet"], "electronic_energies_of_other_low_spins_over_this_one_kJ_per_mol": {"broken-symmetry singlet (a mixture of spins, with ⟨S²⟩ = 0.97 in ωB97M-V)": {"ωB97M-V": 31.7, "PBE0-D3(BJ)": 35.7, "r²SCAN-D4": 40.6, "ωB97M(2)": 32.8}}, "starts_relaxed": {"by the learned potential": 34, "by DFT, until clearly higher": 10}, "in_PBE0-D3(BJ)": {"bonds_to_the_centre": [{"ligand": "F", "count": 2, "distances_Å": {"Mo–F": 1.838}, "bond_order": 0.83, "relaxed_force_constant_N_per_m": 450, "ligand's_intrinsic_charge_e": -0.46}, {"ligand": "Cl", "count": 2, "distances_Å": {"Mo–Cl": 2.237}, "bond_order": 1.01, "relaxed_force_constant_N_per_m": 278, "ligand's_intrinsic_charge_e": -0.31}], "angles_degrees": {"Cl–Mo–Cl": [103], "Cl–Mo–F": [109, 110], "F–Mo–F": [115]}, "centre's_charge_e": {"intrinsic": 1.54, "Bader": 2.18}, "centre's_intrinsic_spin_population": 1.72, "dipole_moment_D": 0.27, "highest_filled_level_eV": -7.38, "orbital_gap_eV": 4.08, "zero_point_energy_kJ_per_mol": 17.0, "entropy_at_298_K_J_per_mol_K": 370, "strongest_harmonic_infrared_bands_[cm⁻¹,km/mol]": [[111, 28], [167, 8], [430, 135], [695, 312]], "atoms_Å": "Mo 0.000 0.000 0.000; F 0.649 -1.477 -0.879; F 0.945 1.551 -0.278; Cl -0.107 -0.424 2.194; Cl -2.142 0.320 -0.561"}}, {"species": "F", "name": "fluorine atom", "formula": "F", "smiles": "[F]", "spin": "doublet", "⟨S²⟩_in_ωB97M-V": 0.752}], "run_times": ["search over shapes, conformers and spins, with the learned potential OrbMol-v2, 2 runs (5 to 6 atoms): 20 to 26 s each on 4 vCPUs (AMD EPYC).", "PBE0-D3(BJ) relaxations and vibrations, in the DFT code, 3 runs (1 to 6 atoms): 4 to 1,770 s each on 4 vCPUs (AMD EPYC).", "single points in four functionals, with PBE0's charges and bond orders, in the DFT code, 4 runs (1 to 6 atoms): 3 to 129 s each on 4 vCPUs (AMD EPYC).", "PBE0 single points without and with spin–orbit coupling, in the DFT code, 3 runs (2 to 6 atoms): 3 to 58 s each on 4 vCPUs (AMD EPYC).", "CCSD(T) in a triple-zeta basis, and MP2 in a quadruple-zeta one, in the DFT code (6 atoms): 293 s on 16 vCPUs (AMD EPYC).", "CCSD(T) in a triple-zeta basis, and MP2 in a quadruple-zeta one, in the DFT code (5 atoms): 206 s on 8 vCPUs (AMD EPYC).", "CCSD(T) in a triple-zeta basis, and MP2 in a quadruple-zeta one, in the DFT code (1 atoms): 4 s on 4 vCPUs (AMD EPYC).", "PBE0-D3(BJ) single points of the two unrelaxed fragments, in the DFT code (5 atoms): 9 s on 4 vCPUs (AMD EPYC)."]}